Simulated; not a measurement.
{"property": "hyperfine couplings of a paramagnetic defect, as ESR and ENDOR would see them", "host": "wurtzite GaN", "formula": "GaN", "defect": "a vacancy of Ga next to an interstitial H", "symbol": "v_Ga–H_i", "charge": 1, "spin_S": "3/2", "method": "Every coupling is calculated by DFT, and not measured, in the plane-wave PAW program VASP 6.6.1 (a patched build), with the tensors as in Szász, Hornos, Marsman and Gali (Phys. Rev. B 88, 075202). Each is under its method's name: the screened hybrid HSE06; DD-PBE0, an unscreened hybrid with a share of 1/ε∞ = 0.184 of exact exchange (with ε∞ from r²SCAN in our DFT code); the meta-GGA r²SCAN; or the GGA PBEsol. With less exact exchange a trapped carrier tends to spread further. The cell has 156 sites, on r²SCAN's lattice from our DFT code, with the Γ point alone, a cutoff of 405 eV and the PAW files Ga_d_GW, H and N. The starting structure and the spin came from an earlier search over sites, shapes and spins, in r²SCAN and HSE06 in our DFT code. HSE06 relaxed it at that spin, aiming at forces under 0.05 eV/Å. Each method was then made self-consistent at that one structure and spin, from HSE06's orbitals. To show the one k-point's error, which is probably smaller in the hybrids, PBEsol was also run on a 2×2×2 Monkhorst–Pack mesh. The contact term includes VASP's perturbative term for the core's polarisation at N, which VASP finds with a GGA's potential in every method. It leaves out the frozen core's polarisation at Ga. No zero-field splitting is given, since this method can't give one for spins on heavier atoms or on separate anions. The calculation is scalar-relativistic, with no spin–orbit coupling, and so has no g shift and no orbital term. It has no vibrations either. Nuclear spins, moments and abundances are from EasySpin's table, after Stone (IAEA INDC(NDS)-0658 and 0650).", "lab_check": "For nuclei other than transition-metal guests' own, the method passed its check against 73 measured couplings of 45 centres: HSE06's median error in a coupling's size was 7%, with 65 within 30%. DD-PBE0's was 7%, r²SCAN's 10% and PBEsol's 19%. HSE06's median error in 16 measured quadrupole couplings' sizes was 8%, and 58 of 71 centres had the point group of their source's model. Signs weren't checked, and many of the measured values were read from abstracts or from others' tables. Another 8 measured centres have no finished calculation.", "known_error": "In tests in HSE06 on a few centres, the largest coupling of the atom with the most spin changed by up to 7% in a cell twice as large (5 centres, in SiC, AlN, Si₃N₄ and HfO₂), by up to 3% with a higher cutoff and finer grids (9 centres), and by under 1% when relaxed further (10). In the first two of those tests, weaker couplings changed by up to 11% and 6%. All of those were at the Γ point. For five more centres in smaller cells of InGaZnO₄, In₂O₃ and ZnO, three of them at a mean-value point, the higher cutoff and finer grids changed none by over 4%. In narrower gaps the spin reaches further, and the errors are larger: for Se⁺ in Si, in PBEsol, 512 sites on a mesh changed the nearest Si's coupling by about 20%, and a weaker one by over a factor of two. Each PAW file was tested on a few small radicals or free ions, against all-electron X2C in PySCF in the same functional, with the coupling's operator by our own code. Each isotope below has VASP's error in a for the worst test with s-like spin, and for the worst with pure p or d spin, whose a comes from polarisation alone, where there was such a test. Those errors are percentages of the all-electron HSE06 value, and a positive one lies on the side away from zero. With p or d spin, much of r²SCAN's and PBEsol's difference from HSE06 in a is this error in the core's treatment, so b and the atoms' spins compare the functionals more fairly. The field gradients weren't tested in that way. Quadrupole couplings of B, Zn, Ga, Ge and In may be somewhat off. Searching 61 defects again, with three times the random moves, found a lower state at 7 of their 183 stable charges (4%).", "definitions": "Couplings are for H = S·A·I, with the state's whole spin S, and include the sign of the isotope's magnetic moment. The isotropic part a is the contact term. The axial part b is half of the dipolar principal value of largest size, so an axial tensor has a + 2b along its axis and a − b across it. At g = 2, 28.0 MHz splits a line by 1 mT. Vzz is the electric field gradient's principal value of largest size, and η is |Vxx − Vyy|/|Vzz|. In the methods other than HSE06, b and Vzz are from the principal values whose axes lie nearest to HSE06's. An atom's spin is the net spin, in electrons, of all the space that is nearer to it than to any other atom, so a vacancy's is shared among its neighbours. The parts by angular momentum are those within its PAW sphere, which misses much of a diffuse orbital and can take in some of a neighbour's. Places are in Å from the defect's middle. They and the axes are in the Cartesian frame of the primitive cell below. A small v is a vacancy.", "notes": ["The search's lowest state has opposed spins, whose couplings one determinant can't give, so the state with those spins parallel is given by our choice.", "Another state, with Sz = 1/2, was relaxed too, and in HSE06 lies 0.03 eV below this one, which is too close to tell which is the ground state. That one has opposed spins, and so is a mixture of spin states, whose own energies usually lie further apart."], "structure_in_HSE06": {"in_words": "One H lies between the sites, with 1 N at 1.02 Å. A 4-fold site of Ga is empty, 1.00 Å from the H.", "atoms_as_element_x_y_z_spin": ["H 0.00 0.47 -0.17 0.04", "N 0.00 1.44 -0.49 0.02", "N -1.81 -1.51 -0.55 0.86", "N 1.80 -1.51 -0.55 0.86", "N 0.00 -0.47 2.38 0.85", "Ga 0.00 1.38 -2.46 0.00", "Ga 1.62 2.31 0.18 0.00", "Ga -1.62 2.31 0.18 0.00"]}, "spin_on_all_atoms_by_element": {"HSE06": {"Ga": -0.03, "H": 0.04, "N": 2.99}, "DD-PBE0": {"Ga": -0.02, "H": 0.04, "N": 2.98}, "r²SCAN": {"Ga": -0.05, "H": 0.03, "N": 3.01}, "PBEsol": {"Ga": 0.01, "H": 0.02, "N": 2.96}, "PBEsol on the mesh": {"Ga": 0.02, "H": 0.03, "N": 2.95}}, "isotopes": {"¹H": {"I": "1/2", "γ/2π_MHz/T": 42.577, "natural_abundance_percent": 99.9885, "tests_on_radicals": {"with s-like spin": {"all_electron_a_in_HSE06_MHz": 1440, "VASP's_error_percent": {"HSE06": 0, "r²SCAN": 1, "PBEsol": 0}}}}, "¹⁴N": {"I": "1", "γ/2π_MHz/T": 3.078, "Q_barn": 0.02044, "natural_abundance_percent": 99.632, "tests_on_radicals": {"with s-like spin": {"all_electron_a_in_HSE06_MHz": 127, "VASP's_error_percent": {"HSE06": 2, "r²SCAN": 13, "PBEsol": 5}}, "with pure p spin": {"all_electron_a_in_HSE06_MHz": 26.2, "VASP's_error_percent": {"HSE06": 6, "r²SCAN": 67, "PBEsol": 22}}, "VASP's_error_in_b_in_HSE06_percent": 3}}, "⁶⁹Ga": {"I": "3/2", "γ/2π_MHz/T": 10.248, "Q_barn": 0.171, "natural_abundance_percent": 60.108, "tests_on_radicals": {"with s-like spin": {"all_electron_a_in_HSE06_MHz": 1783, "VASP's_error_percent": {"HSE06": -1, "r²SCAN": -3, "PBEsol": 0}}, "with pure p spin": {"all_electron_a_in_HSE06_MHz": -310, "VASP's_error_percent": {"HSE06": 22, "r²SCAN": 31, "PBEsol": 5}}, "VASP's_error_in_b_in_HSE06_percent": -2}}}, "about_the_shells": "No symmetry was imposed on the runs. The approximate point group has those of the crystal's operations that keep the nearby atoms within 0.07 Å (0.2 Å in a flexible network, if its bonds match), and the main spins and their couplings within 15%, in HSE06 or on a mesh if one was run. Spins and tensors are averaged over it, since the supercell and its k-point often have less symmetry than the defect. Where they split like nuclei by more than that, the group found is too low. A shell is the nuclei of one element that lie about as far from the defect's middle and whose principal values match within about 5% of the largest, by symmetry or by chance. Its values are their mean, and its place, neighbours and axis are those of one of them. Only the defect's own atoms, those with the most spin and the most strongly coupled are given, and none that lies nearly as close to the defect's image in the next cell. The values are for one frozen structure, whose spin can be gathered on fewer atoms than ESR finds. A real centre that hops or tunnels between like distortions shows their average, and one on another of the host's sites may differ.", "approximate_point_group": "Cs", "shells": [{"nucleus": "¹H", "count": 1, "role": "the defect's own", "place_Å": "0.00 0.47 -0.17", "from_the_nearest_atom_with_the_most_spin_Å": 2.7, "neighbours": "1 N at 1.02 Å", "spin_on_each_atom": {"HSE06": 0.04, "DD-PBE0": 0.039, "r²SCAN": 0.034, "PBEsol": 0.024, "PBEsol on the mesh": 0.031}, "spin_in_its_sphere_in_HSE06": {"p": 0.001}, "isotropic_a_MHz": {"HSE06": 0.08, "DD-PBE0": 0.26, "r²SCAN": 0.47, "PBEsol": 1.02, "PBEsol on the mesh": 1.02}, "axial_b_MHz": {"HSE06": 1.64, "DD-PBE0": 1.63, "r²SCAN": 1.69, "PBEsol": 1.04, "PBEsol on the mesh": 1.27}, "principal_values_in_HSE06_MHz": [3.36, -1.59, -1.55], "axis_of_b_in_HSE06": "0.00 0.94 -0.33"}, {"nucleus": "¹⁴N", "count": 3, "role": "the one with the most spin in HSE06", "place_Å": "-1.81 -1.51 -0.55", "neighbours": "3 Ga at 1.94 to 1.95 Å", "spin_on_each_atom": {"HSE06": 0.858, "DD-PBE0": 0.837, "r²SCAN": 0.821, "PBEsol": 0.645, "PBEsol on the mesh": 0.687}, "spin_in_its_sphere_in_HSE06": {"s": 0.022, "p": 0.543}, "isotropic_a_MHz": {"HSE06": 10.7, "DD-PBE0": 9.78, "r²SCAN": 19.1, "PBEsol": 7.15, "PBEsol on the mesh": 7.4}, "core's_part_of_a_in_HSE06_MHz": -13.1, "axial_b_MHz": {"HSE06": 12.9, "DD-PBE0": 12.7, "r²SCAN": 12.5, "PBEsol": 9.38, "PBEsol on the mesh": 10.1}, "principal_values_in_HSE06_MHz": [36.5, -2.21, -2.14], "axis_of_b_in_HSE06": "0.82 0.48 0.32", "quadrupole_coupling_eQVzz/h_MHz": {"HSE06": 4.55, "DD-PBE0": 4.4, "r²SCAN": 4.18, "PBEsol": 2.51, "PBEsol on the mesh": 2.96}, "η_in_HSE06": 0.02}, {"nucleus": "⁶⁹Ga", "count": 2, "place_Å": "-1.59 -3.28 0.19", "from_the_nearest_atom_with_the_most_spin_Å": 1.94, "neighbours": "4 N at 1.93 to 1.94 Å", "spin_on_each_atom": {"HSE06": -0.004, "DD-PBE0": -0.004, "r²SCAN": -0.006, "PBEsol": -0.001, "PBEsol on the mesh": -0.001}, "spin_in_its_sphere_in_HSE06": {"s": -0.006, "p": -0.011, "d": 0.01}, "isotropic_a_MHz": {"HSE06": -35.6, "DD-PBE0": -34.6, "r²SCAN": -37.4, "PBEsol": -30.1, "PBEsol on the mesh": -30.7}, "axial_b_MHz": {"HSE06": -0.37, "DD-PBE0": -0.45, "r²SCAN": -0.37, "PBEsol": -0.76, "PBEsol on the mesh": -0.76}, "principal_values_in_HSE06_MHz": [-36.3, -35.3, -35.0], "axis_of_b_in_HSE06": "-0.46 0.17 0.87", "quadrupole_coupling_eQVzz/h_MHz": {"HSE06": 11.3, "DD-PBE0": 11.2, "r²SCAN": 10.7, "PBEsol": 9.45, "PBEsol on the mesh": 9.87}, "η_in_HSE06": 0.33}, {"nucleus": "⁶⁹Ga", "count": 2, "place_Å": "-3.24 -0.44 0.19", "from_the_nearest_atom_with_the_most_spin_Å": 1.94, "neighbours": "4 N at 1.93 to 1.94 Å", "spin_on_each_atom": {"HSE06": -0.005, "DD-PBE0": -0.004, "r²SCAN": -0.006, "PBEsol": 0.0, "PBEsol on the mesh": -0.001}, "spin_in_its_sphere_in_HSE06": {"s": -0.006, "p": -0.011, "d": 0.01}, "isotropic_a_MHz": {"HSE06": -35.1, "DD-PBE0": -34.1, "r²SCAN": -36.7, "PBEsol": -29.1, "PBEsol on the mesh": -30.1}, "axial_b_MHz": {"HSE06": -0.34, "DD-PBE0": -0.41, "r²SCAN": -0.32, "PBEsol": -0.61, "PBEsol on the mesh": -0.65}, "principal_values_in_HSE06_MHz": [-35.8, -34.9, -34.6], "axis_of_b_in_HSE06": "-0.15 -0.52 0.84", "quadrupole_coupling_eQVzz/h_MHz": {"HSE06": 11.4, "DD-PBE0": 11.2, "r²SCAN": 10.5, "PBEsol": 8.6, "PBEsol on the mesh": 9.34}, "η_in_HSE06": 0.36}, {"nucleus": "⁶⁹Ga", "count": 2, "place_Å": "-1.65 -1.42 2.77", "from_the_nearest_atom_with_the_most_spin_Å": 1.94, "neighbours": "4 N at 1.93 to 1.95 Å", "spin_on_each_atom": {"HSE06": -0.005, "DD-PBE0": -0.004, "r²SCAN": -0.006, "PBEsol": -0.001, "PBEsol on the mesh": -0.001}, "spin_in_its_sphere_in_HSE06": {"s": -0.006, "p": -0.011, "d": 0.009}, "isotropic_a_MHz": {"HSE06": -33.7, "DD-PBE0": -32.6, "r²SCAN": -35.0, "PBEsol": -28.0, "PBEsol on the mesh": -28.8}, "axial_b_MHz": {"HSE06": -0.33, "DD-PBE0": -0.4, "r²SCAN": -0.3, "PBEsol": -0.55, "PBEsol on the mesh": -0.62}, "principal_values_in_HSE06_MHz": [-34.4, -33.7, -33.2], "axis_of_b_in_HSE06": "-0.42 0.91 -0.03", "quadrupole_coupling_eQVzz/h_MHz": {"HSE06": 12.8, "DD-PBE0": 12.7, "r²SCAN": 12.2, "PBEsol": 10.7, "PBEsol on the mesh": 11.3}, "η_in_HSE06": 0.1}, {"nucleus": "⁶⁹Ga", "count": 2, "place_Å": "-1.60 -1.39 -2.49", "from_the_nearest_atom_with_the_most_spin_Å": 1.95, "neighbours": "4 N at 1.93 to 1.95 Å", "spin_on_each_atom": {"HSE06": -0.003, "DD-PBE0": -0.002, "r²SCAN": -0.005, "PBEsol": 0.001, "PBEsol on the mesh": 0.001}, "spin_in_its_sphere_in_HSE06": {"s": -0.005, "p": -0.01, "d": 0.01}, "isotropic_a_MHz": {"HSE06": -32.5, "DD-PBE0": -31.6, "r²SCAN": -34.7, "PBEsol": -28.0, "PBEsol on the mesh": -28.9}, "axial_b_MHz": {"HSE06": 1.03, "DD-PBE0": 1.03, "r²SCAN": 0.98, "PBEsol": 1.0, "PBEsol on the mesh": 1.02}, "principal_values_in_HSE06_MHz": [-33.9, -33.0, -30.4], "axis_of_b_in_HSE06": "0.69 0.37 -0.62", "quadrupole_coupling_eQVzz/h_MHz": {"HSE06": 12.5, "DD-PBE0": 12.0, "r²SCAN": 11.1, "PBEsol": 8.01, "PBEsol on the mesh": 8.73}, "η_in_HSE06": 0.02}, {"nucleus": "⁶⁹Ga", "count": 1, "place_Å": "0.00 1.43 2.78", "from_the_nearest_atom_with_the_most_spin_Å": 1.94, "neighbours": "4 N at 1.93 to 1.95 Å", "spin_on_each_atom": {"HSE06": -0.005, "DD-PBE0": -0.004, "r²SCAN": -0.007, "PBEsol": -0.001, "PBEsol on the mesh": -0.001}, "spin_in_its_sphere_in_HSE06": {"s": -0.006, "p": -0.011, "d": 0.009}, "isotropic_a_MHz": {"HSE06": -33.0, "DD-PBE0": -31.9, "r²SCAN": -34.4, "PBEsol": -28.0, "PBEsol on the mesh": -28.5}, "axial_b_MHz": {"HSE06": -0.22, "DD-PBE0": -0.29, "r²SCAN": -0.15, "PBEsol": -0.48, "PBEsol on the mesh": -0.53}, "principal_values_in_HSE06_MHz": [-33.5, -33.0, -32.6], "quadrupole_coupling_eQVzz/h_MHz": {"HSE06": 13.1, "DD-PBE0": 12.8, "r²SCAN": 12.2, "PBEsol": 10.2, "PBEsol on the mesh": 11.0}, "η_in_HSE06": 0.08}, {"nucleus": "¹⁴N", "count": 4, "place_Å": "-3.19 -4.15 -0.47", "from_the_nearest_atom_with_the_most_spin_Å": 2.99, "neighbours": "4 Ga at 1.94 to 1.96 Å", "spin_on_each_atom": {"HSE06": 0.043, "DD-PBE0": 0.046, "r²SCAN": 0.051, "PBEsol": 0.061, "PBEsol on the mesh": 0.06}, "spin_in_its_sphere_in_HSE06": {"s": 0.002, "p": 0.032}, "isotropic_a_MHz": {"HSE06": 1.47, "DD-PBE0": 1.36, "r²SCAN": 1.8, "PBEsol": 1.15, "PBEsol on the mesh": 1.1}, "core's_part_of_a_in_HSE06_MHz": -0.78, "axial_b_MHz": {"HSE06": 0.83, "DD-PBE0": 0.89, "r²SCAN": 0.97, "PBEsol": 1.01, "PBEsol on the mesh": 1.01}, "principal_values_in_HSE06_MHz": [3.13, 0.65, 0.63], "axis_of_b_in_HSE06": "0.59 0.81 0.06", "quadrupole_coupling_eQVzz/h_MHz": {"HSE06": 0.2, "DD-PBE0": 0.22, "r²SCAN": 0.24, "PBEsol": 0.22, "PBEsol on the mesh": 0.24}, "η_in_HSE06": 0.42}], "agreement_between_methods": {"about": "Each is against HSE06. The overlap is 1 − Σ|s − s′|/Σ(|s| + |s′|) over all atoms, and is 1 where their spins are the same. The counts and the mean are over the shells above that have a principal value of 5 MHz or more in HSE06, and the mean is of the changes' sizes, in the principal value whose axis lies nearest to that of HSE06's largest.", "DD-PBE0": {"overlap_of_the_atoms'_spins": 0.98, "shells_with_the_same_sign_of_a": "6 of 6", "same_strongest_shell": false, "mean_change_in_the_largest_principal_value_percent": 3}, "r²SCAN": {"overlap_of_the_atoms'_spins": 0.96, "shells_with_the_same_sign_of_a": "6 of 6", "same_strongest_shell": true, "mean_change_in_the_largest_principal_value_percent": 7}, "PBEsol": {"overlap_of_the_atoms'_spins": 0.79, "shells_with_the_same_sign_of_a": "6 of 6", "same_strongest_shell": false, "mean_change_in_the_largest_principal_value_percent": 17}}, "host_crystal": {"space_group": "P6_3mc", "primitive_cell_Å": ["3.1839 0.0000 0.0000", "-1.5920 2.7574 0.0000", "0.0000 0.0000 5.1846"], "supercell_matrix": [[3, -1, 1], [-2, -3, 2], [1, -2, -2]], "nearest_image_Å": 12.6}, "run_times": ["a rough start in PBEsol or PBEsol+U, an HSE06 relaxation, and the couplings in HSE06 and then in the three other methods, and in PBEsol on a mesh, in VASP (156 atoms): 6,999 s on 32 vCPUs (Intel Xeon).", "a rough start in PBEsol or PBEsol+U and an HSE06 relaxation of the other state, in VASP (156 atoms): 4,017 s on 32 vCPUs (Intel Xeon)."]}